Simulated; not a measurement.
{"formula": "Pd7Ag3", "space_group": "C2/m", "property": "relaxed structure and formation energy", "method": {"name": "r²SCAN", "program": "dft", "known_error": "On alloys and other crystals with few anions or none in our tests, it missed measured formation enthalpies by 0.05 eV per atom and volumes by 1.5% on average. Its competing phases and elements may have used any of our builds. Put on one zero, their energies agreed within 0.13 meV per atom in nine of ten, but about one magnetic run in fifty ended in another state."}, "notes": ["A learned potential took the relaxation's first steps, and DFT finished it. No distortion of lower symmetry was looked for, except any that an order of spins or orbitals brings, so the crystal may be unstable against one.", "The hull is built from a list of measured and predicted phases of these elements, in the same method. Most of those were relaxed by a learned potential and then loosely by DFT, which in a few left the potential's cell as it was.", "In our tests the cohesive energies of 22 transition metals missed by 0.4 eV per atom on average, and a compound carries its elements' errors in proportion.", "The states at the Fermi level are averaged over about 0.1 eV.", "A label such as Pd1 counts that element's sites, in the structure's order.", "The formation energy is relative to fcc Pd (ferromagnetic in r²SCAN, unlike the real metal; the moments lower that metal by about 10 meV per Pd atom) and fcc Ag.", "Our list of phases has no other structure of this formula, so none was compared."], "caution": "Some of these results are doubtful; see the notes after them.", "structure": {"cell": {"a": 14.369, "b": 3.917, "c": 5.623, "beta": 100.52}, "sites": [["Pd", "2a", 0, 0, 0], ["Pd", "4i", 0.1994, 0, 0.5952], ["Pd", "4i", 0.4002, 0, 0.703], ["Pd", "4i", 0.4008, 0, 0.204], ["Ag", "2c", 0, 0, 0.5], ["Ag", "4i", 0.1994, 0, 0.0988]], "relaxed_in": "r²SCAN", "before_relaxation": {"source": "a calculated one from the Alexandria database", "space_group": "C2/m", "cell": {"a": 14.509, "b": 3.959, "c": 5.701, "beta": 101.1}, "sites": [["Pd", "2a", 0, 0, 0], ["Pd", "4i", 0.1995, 0, 0.5941], ["Pd", "4i", 0.4002, 0, 0.7031], ["Pd", "4i", 0.4009, 0, 0.2039], ["Ag", "2c", 0, 0, 0.5], ["Ag", "4i", 0.1995, 0, 0.0985]]}}, "values": {"formation_energy_eV_per_atom": -0.033, "energy_above_hull_meV_per_atom": 13, "cohesive_energy_eV_per_atom": 3.76, "band_gap_eV": 0.0, "states_at_fermi_level_per_eV_per_atom": 0.91, "unenhanced_sommerfeld_coefficient_mJ_per_K2_per_mol_of_atoms": 2.16, "density_g_per_cm3": 11.41, "volume_Å3_per_atom": 15.56, "magnetic_order": "ferromagnetic", "kind_of_order_is_decided_in_this_method": false, "net_moment_μB_per_formula_unit": 0.87, "dimensions_of_bonding": 3, "is_polar": false, "nearest_neighbours_Å": {"Pd–Pd": 2.77, "Pd–Ag": 2.78}, "neighbours": {"Pd1": "8 Pd at 2.79 Å and 4 Ag (2 at 2.81 and 2 at 2.82 Å) [cuboctahedron]", "Pd2": "7 Pd at 2.77 to 2.84 Å and 5 Ag (1 at 2.79, 1 at 2.82 and 3 at 2.83 Å) [cuboctahedron]", "Pd3": "4 Ag (2 at 2.78 and 2 at 2.79 Å) and 8 Pd at 2.79 to 2.84 Å [cuboctahedron]", "Pd4": "5 Ag (2 at 2.79, 2 at 2.81 and 1 at 2.85 Å) and 7 Pd (4 at 2.79, 2 at 2.81 and 1 at 2.82 Å) [cuboctahedron]", "Ag1": "12 Pd (8 at 2.79, 2 at 2.81 and 2 at 2.82 Å) [cuboctahedron]", "Ag2": "10 Pd at 2.78 to 2.85 Å and 2 Ag at 2.79 Å [cuboctahedron]"}, "lowest_mixture_of_other_formulas": [{"formula": "PdAg", "space_group": "R-3m", "share_of_atoms": 0.6, "formation_energy_eV_per_atom": -0.076, "structure_is_from": "the Materials Project"}, {"formula": "Pd", "share_of_atoms": 0.4}], "energy_above_that_mixture_meV_per_atom": 13}, "notes_on_the_results": {"notes": ["The relaxed crystal is itself among the listed phases, one from Alexandria.", "The magnetic order is undecided, since the lowest states are too close to rank with confidence. DFT often gives a metal weak moments that the real one lacks, so this one's may not be real."]}, "run_times": {"relaxation_and_ground_state": ["The learned potential PET-MAD, first guess at the structure, which DFT may not use (10 atoms): 17 s on 4 vCPUs (AMD EPYC).", "r²SCAN single point, 2 runs (10 atoms): 12 s (200 k-points, light settings) and 18 s (72 k-points, spin-polarised) on 4 vCPUs (AMD EPYC).", "r²SCAN single point, 19 runs: from 9 s (10 atoms, 200 k-points, spin-polarised, light settings) to 1.8 min (20 atoms, 144 k-points, spin-polarised, light settings) on 16 vCPUs, summing to 13 min.", "r²SCAN relaxation, 2 runs (10 atoms, spin-polarised): 33 s (280 k-points, 5 steps) and 46 s (648 k-points, 4 steps) on 16 vCPUs (AMD EPYC).", "r²SCAN single point with band energies (10 atoms, 648 k-points, bands at 431 k-points, spin-polarised): 39 s on 16 vCPUs (AMD EPYC).", "Together these used 4.0 vCPU-hours."]}}